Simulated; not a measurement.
{"material": "Pca2₁ HfO₂(100) on Fm-3m NbN(100)", "what": "A dielectric film's permittivity, and the inverse capacitance of its ideal interface, calculated in r²SCAN+rVV10", "check_against_measurements": "The interface capacitance from this method failed its check against measurements, so it is only an ideal, abrupt interface's and shouldn't be taken for a real device's. On six measured capacitors it did worse than guessing, being about 60 m²/F too low for two of amorphous Al₂O₃, for which sapphire stood in, and from 7 too low to 9 too high for the others. The permittivities were far better than guessing, but also missed the bars that were set beforehand: the static one through a few crystals with soft modes, and the electronic one narrowly.", "cell": {"method": "Both lattices are from r²SCAN+rVV10 in VASP, and the electrode is strained to fit the film. This is the pair's smallest fit, whose faces needn't be those that would grow. The learned potential PET-MAD, with D3's dispersion, relaxed 32 placings and chose the endings and how the two lie. r²SCAN+rVV10 in our DFT code then relaxed the stack to 0.01 eV/Å, within any symmetry that it nearly had, and with the electrode's last 3 Å held where that potential left it. The DFT runs have no spin. It wasn't searched for unstable modes, and nothing tests whether the two would react.", "film": {"bulk_lattice_lengths_A": [5.223, 5.015, 5.037], "atoms": 108, "thickness_between_outer_atoms_A": 22.9, "plane_at_the_interface_before_relaxing": "2 O"}, "electrode": {"bulk_lattice_lengths_A": [4.404, 4.404, 4.404], "atoms": 50, "thickness_between_outer_atoms_A": 9.1, "plane_at_the_interface_before_relaxing": "5 Nb and 5 N", "strain_in_the_plane": "+2.3% and +1.8%"}, "shortest_distance_across": "2.08 Å, from the electrode's Nb to the film's O"}, "definitions": "The permittivity is along the film's normal. For a film of thickness t, 1/C per area is t/(ε ε₀) plus this one interface's inverse capacitance, and a capacitor's other interface adds its own. t counts from where the film would begin if all its atoms had the density of its middle, and each Å by which that plane is moved into the film adds 11.29/ε m²/F. A negative value only means that the film acts thinner than t. The added oxide thickness is the same quantity in Å of SiO₂. The electrode's imperfect screening is included. A small part of that, the Fermi level's rise within its bands, was worked out from its levels outside the program. Here t counts from 1.15 Å above the electrode's highest atom. Our DFT code's own output counts t from the input's dielectric_boundary, midway between the two sides, and lacks that small part, so it prints another value.", "with_relaxed_ions": {"method": "r²SCAN+rVV10, on 4×4 k-points with 0.15 eV of Gaussian smearing. A charged sheet over the film draws in 3×10¹² electrons per cm², and the values come from a straight line through the potential's change in the film. The ions relax in its field, at 0 K, with the film free along its normal and in shear but clamped in its plane. Constant forces cancel those that the first relaxation left.", "program": "Our DFT code (PAW, 500 eV)", "known_error": "The permittivity was a median of 4% from measurements at room temperature, on 39 crystals, but four of the five measured above 30 came out 18 to 110% too high. The inverse capacitance failed its check, and in trials on about 40 stacks a thicker film, a tighter relaxation or an electrode's finer k-mesh moved it by up to 0.8 m²/F, but for one that then fell into another structure.", "errors_from_the_lines_bend_and_any_leak_alone": {"permittivity": 0.2, "inverse_capacitance_m2_per_F": 0.07}, "static_permittivity": 18.6, "inverse_interface_capacitance_m2_per_F": 0.6, "added_oxide_thickness_A": 0.2}, "with_frozen_ions": {"method": "r²SCAN+rVV10, on 4×4 k-points with 0.15 eV of Gaussian smearing. A charged sheet over the film draws in 3×10¹² electrons per cm², and the values come from a straight line through the potential's change in the film. The ions are frozen.", "program": "Our DFT code (PAW, 500 eV)", "known_error": "The permittivity was 5% too high on average, against 36 measured crystals. This inverse capacitance wasn't compared with measurements. A k-mesh twice as fine moved it by up to 0.3 m²/F on ten electrodes. VASP repeated it within 0.5 on five of the six stacks that had a value in both codes.", "errors_from_the_lines_bend_and_any_leak_alone": {"permittivity": 0.02, "inverse_capacitance_m2_per_F": 0.2}, "electronic_permittivity": 4.63, "inverse_interface_capacitance_m2_per_F": 0.6, "added_oxide_thickness_A": 0.2}, "bulk_crystal": {"method": "The dielectric response of the film's bulk crystal in r²SCAN+rVV10, along the film's normal, at 0 K and in a fixed cell", "program": "our DFT code", "known_error": "Against measurements, the electronic value was 5% too high on average (41 crystals). The static one was a median of 5% off (43), but up to 60% too high where a mode is soft, and over three times too high in rutile.", "pressure_at_this_lattice_GPa": 0.8, "static_permittivity": 18.5, "electronic_permittivity": 4.67}, "structure": {"about": "As relaxed above. The first 108 atoms are the film's.", "cell_in_the_plane_A": [[5.015, 5.037], [-5.015, 5.037]], "symbols": "O O Hf Hf O O O O Hf Hf O O O O Hf Hf O O O O Hf Hf O O O O Hf Hf O O O O Hf Hf O O O O Hf Hf O O O O Hf Hf O O O O Hf Hf O O O O Hf Hf O O O O Hf Hf O O O O Hf Hf O O O O Hf Hf O O O O Hf Hf O O O O Hf Hf O O O O Hf Hf O O O O Hf Hf O O O O Hf Hf O O Nb N Nb N Nb N Nb N Nb N Nb N Nb N Nb N Nb N Nb N Nb N Nb N Nb N Nb N Nb N Nb N Nb N Nb N Nb N Nb N Nb N Nb N Nb N Nb N Nb N", "positions_A": "0.08 8.75 39.65; -2.48 6.06 39.46; 1.27 2.43 38.72; -1.16 4.88 38.54; 2.78 3.33 37.85; 0.16 1.17 37.61; 0.18 3.67 37.07; -2.20 5.77 36.74; -1.14 7.45 36.13; -3.77 4.91 35.82; 2.25 3.18 35.23; -0.11 6.19 34.84; -0.13 8.70 34.50; -2.78 5.66 34.06; 1.22 2.41 33.50; -1.12 4.91 33.18; 2.90 3.13 32.62; 0.24 1.14 32.15; 0.25 3.66 31.91; -2.11 5.63 31.41; -1.12 7.44 30.88; -3.80 4.92 30.55; 2.21 3.10 30.01; -0.14 6.17 29.51; -0.15 8.69 29.31; -2.81 5.62 28.79; 1.22 2.40 28.26; -1.12 4.92 27.92; 2.91 3.09 27.39; 0.25 1.13 26.89; 0.25 3.65 26.69; -2.10 5.61 26.16; -1.11 7.44 25.64; -3.79 4.91 25.30; 2.21 3.10 24.76; -0.15 6.17 24.26; -0.15 8.68 24.08; -2.79 5.61 23.52; 1.22 2.39 23.03; -1.10 4.91 22.65; 2.89 3.08 22.09; 0.22 1.10 21.73; 0.31 3.62 21.42; -2.10 5.65 20.80; -1.05 7.43 20.37; -3.86 4.87 20.21; 2.44 3.21 19.23; -0.01 6.15 19.03; -0.08 8.74 18.88; -2.76 6.27 17.13; 0.41 2.15 17.33; -0.95 5.19 17.24; 1.15 4.06 16.84; 4.42 5.48 16.76; 0.08 3.71 39.65; 2.53 6.06 39.46; 1.27 7.47 38.72; 3.86 4.88 38.54; -2.23 3.33 37.85; 0.16 6.21 37.61; 0.18 8.71 37.07; 2.82 5.77 36.74; -1.14 2.41 36.13; 1.25 4.91 35.82; -2.77 3.18 35.23; -0.11 1.15 34.84; -0.13 3.66 34.50; 2.24 5.66 34.06; 1.22 7.44 33.50; 3.89 4.91 33.18; -2.12 3.13 32.62; 0.24 6.18 32.15; 0.25 8.69 31.91; 2.90 5.63 31.41; -1.12 2.40 30.88; 1.22 4.92 30.55; -2.81 3.10 30.01; -0.14 1.14 29.51; -0.15 3.66 29.30; 2.20 5.62 28.79; 1.22 7.44 28.26; 3.90 4.92 27.92; -2.10 3.09 27.40; 0.25 6.17 26.88; 0.26 8.69 26.69; 2.91 5.61 26.17; -1.11 2.39 25.64; 1.21 4.92 25.31; -2.81 3.09 24.78; -0.14 1.13 24.28; -0.15 3.66 24.05; 2.19 5.62 23.56; 1.23 7.42 23.03; 3.85 4.89 22.70; -2.09 3.12 22.14; 0.26 6.16 21.63; 0.24 8.67 21.52; 2.92 5.60 20.93; -1.04 2.38 20.39; 1.27 4.82 19.96; -2.76 3.20 19.59; 0.26 1.27 19.18; -0.28 3.66 18.83; 2.42 5.72 18.36; 1.52 7.44 17.90; 3.33 3.95 17.40; -1.90 3.31 16.92; -0.22 7.28 16.86; 4.10 5.49 6.27; 3.09 3.48 6.00; 3.09 3.48 8.18; 4.09 5.50 8.35; 4.17 5.40 10.56; 3.16 3.47 10.53; 3.00 3.43 12.82; 4.14 5.45 12.63; 4.03 5.47 14.71; 3.22 3.41 15.14; 1.09 4.49 6.27; 0.08 2.47 6.00; 0.08 2.48 8.18; 1.08 4.49 8.35; 1.03 4.32 10.54; -0.12 2.45 10.39; 0.25 2.49 12.56; 1.06 4.58 12.61; 1.27 4.31 14.74; 0.16 2.35 14.90; 0.09 7.51 6.27; -0.92 5.49 6.00; -0.92 5.50 8.18; 0.08 7.51 8.35; 0.24 7.63 10.52; -0.91 5.48 10.53; -0.93 5.57 12.91; 0.02 7.47 12.62; 0.08 7.30 14.78; -0.85 5.21 15.13; -2.92 6.50 6.27; -3.93 4.49 6.00; -3.93 4.49 8.18; -2.93 6.51 8.35; -3.07 6.72 10.56; -3.87 4.66 10.37; -3.85 4.29 12.54; -2.89 6.37 12.66; -2.74 6.37 14.83; -3.86 4.37 14.74; -1.92 3.48 6.27; 2.09 6.50 6.00; 2.09 6.51 8.18; -1.93 3.49 8.35; -2.08 3.49 10.55; 2.11 6.42 10.50; 2.10 6.57 12.78; -1.77 3.49 12.66; -2.05 3.24 14.75; 2.04 6.34 15.06"}, "run_times": ["structure search with the learned potential PET-MAD and D3 (158 atoms): 434 s on 16 vCPUs (AMD EPYC).", "r²SCAN+rVV10 relaxation of the stack in our DFT code (158 atoms): 1,632 s on 32 vCPUs (AMD EPYC).", "r²SCAN+rVV10 gating of the stack with frozen ions in our DFT code (158 atoms): 882 s on 32 vCPUs (AMD EPYC).", "r²SCAN+rVV10 gating of the stack with relaxed ions in our DFT code (158 atoms): 4,158 s on 60 vCPUs (Intel Xeon).", "r²SCAN+rVV10 dielectric response of the bulk crystal in our DFT code (12 atoms): 57 s on 16 vCPUs (AMD EPYC)."]}